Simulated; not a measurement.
{"formula": "Y2Fe2Co15", "space_group": "R-3m", "property": "plasma frequency and Fermi velocity", "method": {"name": "r²SCAN", "program": "The DFT code and BoltzTraP2 26.3.1", "known_error": "In our tests on 28 metals, its plasma frequencies missed the measured ones by 13% in the median and were mostly too high, most of all in the magnets Fe and FeSn, at 1.7 and 2.6 times the measured."}, "notes": ["BoltzTraP2 interpolated the bands from 2128 irreducible k-points. The sums over the Fermi surface are at 300 K, without spin–orbit coupling. The plasma frequency is Drude's, unscreened. All electrons are taken to have one mean free path λ, which isn't calculated. Correlations that make electrons heavier are left out.", "These are the figures of the magnetic order that is given, and can change much with that order.", "The remaining notes are on the crystal's structure and ground state.", "r²SCAN puts the magnetic metals Cr, Fe and Co too low in energy beside many of their compounds, so one that has been made can seem unstable, most of all where that element is among its competing phases.", "r²SCAN can give a metal moments that are too large, or that the real one lacks, and can choose the wrong order."], "values": {"plasma_frequency_eV": 3.66, "rms_fermi_velocity_1e5_m_per_s": 3.14, "resistivity_times_mean_free_path_1e-16_ohm_m2": 17.0, "lowest_plasma_frequency_eV": 3.6, "highest_plasma_frequency_eV": 3.77, "resistivity_times_mean_free_path_along_best_axis_1e-16_ohm_m2": 16.5, "resistivity_times_mean_free_path_along_worst_axis_1e-16_ohm_m2": 18.0, "spin_polarisation_of_current_percent": 80}, "structure": {"cell": {"a": 8.309, "c": 12.107}, "sites": [["Y", "6c", 0, 0, 0.3468], ["Fe", "6c", 0, 0, 0.098], ["Co", "9d", 0.5, 0, 0.5], ["Co", "18f", 0.2869, 0, 0], ["Co", "18h", 0.1662, 0.8338, 0.1799]], "relaxed_in": "r²SCAN", "starting_structure": "a calculated one from the Open Quantum Materials Database"}, "ground_state": {"method": "r²SCAN", "program": "dft", "energy_above_hull_meV_per_atom": 18, "magnetic_order": "ferromagnetic"}, "notes_on_the_results": {"notes": ["The plasma frequency is 3.60 eV in the ab plane and 3.77 along c, with a root mean square of 3.66.", "The resistivity times λ is 16.5 × 10⁻¹⁶ Ω m² in the ab plane and 18.0 along c, with a harmonic mean of 17.0.", "The mean plasma frequency is 3.47 eV for the majority spin and 1.16 eV for the minority spin, which add in squares. In these sums the two spins have 0.15 and 0.51 states per eV and atom, with root-mean-square velocities of 6.30 and 1.13 × 10⁵ m/s. With one relaxation time, the current's spin polarisation is 80%, in favour of the majority spin."]}, "run_times": {"this_property": ["r²SCAN single point with band energies, 25 runs (19 atoms, 400 k-points, spin-polarised): from 32 s (bands at 145 k-points) to 2.9 min (bands at 224 k-points) on 16 vCPUs, summing to 51 min.", "BoltzTraP2, band interpolation and Boltzmann transport, 5 runs (19 atoms): from 8 s (22 bands, 50 irreducible k-points) to 50 s (23 bands, 2,128 irreducible k-points) on 4 vCPUs (AMD EPYC), summing to 1.9 min.", "Together these used 14 vCPU-hours."]}}